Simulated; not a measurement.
{"formula": "MnSnSb", "space_group": "Fmmm", "property": "Mössbauer parameters", "of": {"nucleus": "119Sn"}, "method": {"name": "r²SCAN", "program": "dft", "known_error": "In our tests its isomer shifts missed 27 measured ones by 0.12 mm/s on average, and its splittings were typically a quarter off, and too large for tin(II)."}, "notes": ["The parameters are for atoms at rest. Velocities are for the γ ray of 23.87 keV. The splitting has the sign of eQVzz, for the excited level's tabulated quadrupole moment Q of −132 mb (Stone, IAEA, INDC(NDS)-0833, 2021).", "The hyperfine field rests on the calculated magnetic order, leaves out its orbital and dipolar parts, and isn't given as a value. At Sb in Pd₂MnSb it was 15% too large (Phys. Rev. C 13, OSTI 7362589).", "The isomer shift is against CaSnO₃ or SnO₂, from the density at the nucleus by a straight line that is fitted to the measured shifts of 27 sites. How well it ranks similar crystals hasn't been tested.", "Spin–orbit coupling is left out, which can move the gradients at and beside Sn and Sb. In our tests it moved some heavy elements' by next to nothing, and Bi's in Bi₂Se₃ by over half.", "The gradients are those of the magnetic state, whose order, uneven filling of the orbitals or slight distortion can give a site a gradient or an asymmetry that the structure's symmetry forbids.", "The remaining notes are on the crystal's structure and ground state.", "r²SCAN puts grey tin, the reference for Sn, about 0.1 eV per atom too far below white tin, the metal (against the real difference in Mehl et al., arXiv:2010.07168). So a metal's formation energy can be about 0.1 eV too high for each Sn atom, as our fit to measured intermetallics also finds, with a wide scatter. That changes its energy above the hull only where elemental Sn is a competing phase.", "r²SCAN can give a metal moments that are too large, or that the real one lacks, and can choose the wrong order.", "r²SCAN's large moments on Mn made several metals' volumes over 5% too large in our tests."], "caution": "The crystal's structure or ground state is in some doubt; see the notes after the results.", "structure": {"cell": {"a": 5.825, "b": 9.179, "c": 9.712}, "sites": [["Mn", "8f", 0.25, 0.25, 0.25], ["Sn", "8h", 0, 0.1649, 0], ["Sb", "8i", 0, 0, 0.3403]], "relaxed_in": "r²SCAN", "starting_structure": "a calculated one, made by putting other elements into a structure from the Materials Project or the Crystallography Open Database and relaxing it with the learned potential PET-OMat"}, "values": {"sites": {"Sn": {"isomer_shift_mm_per_s": 2.46, "quadrupole_splitting_mm_per_s": 1.17, "Vzz_1e21_V_per_m2": -14.1, "asymmetry": 0.1, "Vzz_axis": "along c", "contact_hyperfine_field_T": null}}}, "ground_state": {"method": "r²SCAN", "program": "dft", "energy_above_hull_meV_per_atom": 175, "magnetic_order": "antiferromagnetic"}, "notes_on_the_results": {"notes": ["At Sn the calculation gives a contact hyperfine field of zero.", "By Löwdin's projections, Sn's valence shell holds 1.65 s and 2.70 p electrons, of which the p orbital along the axis of Vzz holds 1.06 electrons, and the two across it 0.82 each on average. These counts move charge from anions to cations, so they compare only between sites with like neighbours, and to about 0.03 electron. In our tests such counts followed large changes of a gradient, but not always those of about 10%. In a few test crystals an s electron was worth about +3.6 mm/s of shift, and a p electron −0.4.", "The remaining notes are on the crystal's structure and ground state.", "Against the structure on which the magnetic orders were first compared, the lowest one's relaxation strains the crystal by up to 3.6%."]}, "run_times": {"this_property": ["r²SCAN single point with electric field gradients, 2 runs (6 atoms, spin-polarised): 37 s (1,372 k-points) and 97 s (2,880 k-points) on 16 vCPUs (AMD EPYC).", "r²SCAN single point (6 atoms, 9×9×9 k-mesh, spin-polarised): 29 s on 16 vCPUs (AMD EPYC).", "Together these used 43 vCPU-minutes."]}}